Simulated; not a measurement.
{"formula": "BaPdZn2", "space_group": "Cmcm", "property": "Bader charges", "method": {"name": "r²SCAN, with Bader's analysis of the density", "program": "our DFT code", "known_error": "In our tests on over 100 crystals, our DFT code's and VASP's mean charges of an element differed by 0.01 e in the median, and by about 0.3 e at most, in perchlorates, where our DFT code's match a calculation with all the electrons."}, "notes": ["A Bader charge is not an oxidation state: in a salt it's usually smaller, and in an alloy it also counts how the atoms share the space.", "Our own script averages the atoms' charges, and gives any maximum of the density on a bond between two like atoms of a non-metal or metalloid to those atoms.", "Electrons between the atoms, as in an electride, count as an atom's unless the density has a maximum there."], "structure": {"cell": {"a": 4.208, "b": 11.588, "c": 7.7}, "sites": [["Ba", "4c", 0, 0.0484, 0.25], ["Pd", "4c", 0, 0.7818, 0.25], ["Zn", "8f", 0, 0.3135, 0.0595]], "relaxed_in": "r²SCAN", "starting_structure": "a calculated one from the Open Quantum Materials Database"}, "values": {"mean_charges_e": {"Ba": 1.18, "Pd": -0.95, "Zn": -0.11}, "mean_basin_volumes_Å3": {"Ba": 28.9, "Pd": 23.3, "Zn": 20.8}}, "ground_state": {"method": "r²SCAN", "program": "our DFT code", "energy_above_hull_meV_per_atom": 0, "magnetic_order": "none"}, "run_times": {"this_property": ["Our DFT code, r²SCAN single point with Bader charges (8 atoms, 540 k-points): 35 s on 4 vCPUs (AMD EPYC)."]}}